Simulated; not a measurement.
{"formula": "AgAsS2", "space_group": "R-3", "property": "Seebeck coefficient against doping and temperature", "of": {"carriers": "electrons"}, "method": {"name": "Boltzmann equation at a constant relaxation time, on HSE06's bands with spin–orbit coupling, as our own script fitted them to its levels and r²SCAN's", "program": "The DFT code and BoltzTraP2 26.3.1", "known_error": "In our only tests with gaps over 1 eV in r²SCAN, on three oxides and TiCoSb, whose gaps reach 2.2 eV, it fell short of all 14 measured coefficients, typically by a third."}, "notes": ["BoltzTraP2 interpolated the bands from 318 k-points that symmetry leaves distinct, and misses further points near the edges by about 2 meV.", "Each mass is that of one parabolic band with as many electrons and the same conductivity or Seebeck coefficient.", "The values without an axis are for grains of all orientations side by side.", "While one sign of carrier conducts, the coefficient depends on how the relaxation time changes with energy, and not on its length. The second set of values has scattering in proportion to the density of states, which in doped crystals missed measurements by more, nearly always falling short, and sometimes had the wrong sign.", "The highest power factor is sought among the dopings of 10¹⁷ to 10²¹ per cm³ that give the coefficient the carriers' own sign, and leave the Fermi level within 0.5 eV of the gap.", "Doping only moves the Fermi level in the static crystal's bands, which is crude at 10²¹ per cm³. Phonon drag and polarons are left out, and whether the crystal can be so doped or so heated isn't calculated.", "The remaining notes are on the crystal's structure and ground state.", "r²SCAN puts Cu's and Ag's filled d levels too high, so such a compound's gap is typically 0.6 to 1.1 eV too narrow, and can close."], "values": {"net_doping_per_cm3": [1e+18, 1e+19, 1e+20, 1e+21], "seebeck_coefficient_microvolt_per_K": {"300 K": [-669, -471, -272, -75], "600 K": [-708, -510, -310, -99], "900 K": [-722, -523, -324, -112]}, "seebeck_coefficient_with_scattering_by_density_of_states_microvolt_per_K": {"300 K": [-672, -474, -277, -75], "600 K": [-711, -513, -313, -102], "900 K": [-727, -528, -329, -119]}, "seebeck_coefficient_by_axis_microvolt_per_K": {"a": {"300 K": [-666, -467, -269, -78], "600 K": [-710, -511, -312, -103], "900 K": [-726, -528, -329, -119]}, "c": {"300 K": [-672, -474, -274, -73], "600 K": [-707, -508, -309, -96], "900 K": [-718, -520, -320, -106]}}, "conductivity_over_relaxation_time_1e18_per_ohm_m_s": {"300 K": [0.018, 0.18, 1.8, 17], "600 K": [0.016, 0.16, 1.6, 14], "900 K": [0.014, 0.14, 1.4, 12]}, "conductivity_over_relaxation_time_by_axis_1e18_per_ohm_m_s": {"a": {"300 K": [0.012, 0.12, 1.1, 10], "600 K": [0.01, 0.1, 1.0, 9.1], "900 K": [0.0089, 0.089, 0.88, 7.7]}, "c": {"300 K": [0.031, 0.31, 3.1, 29], "600 K": [0.028, 0.28, 2.7, 24], "900 K": [0.023, 0.23, 2.3, 20]}}, "fermi_level_above_the_conduction_band_bottom_eV": {"300 K": [-0.15, -0.09, -0.03, 0.08], "600 K": [-0.34, -0.22, -0.09, 0.06], "900 K": [-0.53, -0.36, -0.17, 0.04]}, "conductivity_mass_in_electron_masses": {"300 K": [1.6, 1.6, 1.6, 1.7], "600 K": [1.8, 1.8, 1.8, 2.0], "900 K": [2.1, 2.1, 2.1, 2.4]}, "seebeck_mass_in_electron_masses": {"300 K": [3.9, 3.9, 3.8, 2.6], "600 K": [2.6, 2.6, 2.6, 1.8], "900 K": [2.0, 2.0, 1.9, 1.4]}, "highest_power_factor_over_relaxation_time_1e10_W_per_m_K2_s": {"300 K": 17, "600 K": 22, "900 K": 21}, "doping_at_that_power_factor_per_cm3": {"300 K": 3e+20, "600 K": 4e+20, "900 K": 4e+20}, "seebeck_coefficient_at_that_power_factor_microvolt_per_K": {"300 K": -179, "600 K": -191, "900 K": -197}, "gap_of_these_bands_eV": 2.32}, "structure": {"cell": {"a": 13.924, "c": 9.473}, "sites": [["Ag", "18f", -0.0013, 0.4144, 0.1805], ["As", "18f", 0.0443, 0.8801, 0.7995], ["S", "18f", 0.0244, 0.5839, 0.329], ["S", "18f", 0.0424, 0.8811, 0.3161]], "relaxed_in": "r²SCAN", "starting_structure": "a measured one from the Crystallography Open Database"}, "ground_state": {"method": "r²SCAN", "program": "dft", "energy_above_hull_meV_per_atom": 0, "magnetic_order": "none"}, "notes_on_the_results": {"notes": ["The bands are r²SCAN's, corrected by a fit to HSE06's own levels at 34 k-points. Near the edges the fit misses a point that is left out of it by about 7 meV, on average.", "The bands have a gap of 2.32 eV, against a gap of 1.70 eV in r²SCAN with spin–orbit coupling.", "Within 0.3 eV of their bottom, the conduction bands have minima at the zone-boundary point k = (0.5, 0, 0.5) (one valley) and at a point near k = (1, 0, 0.06) (2 valleys, 0.07 eV higher). Here k is in the reciprocal axes of the conventional cell. Valleys with a barrier of under 15 meV between them count as one."]}, "run_times": {"this_property": ["r²SCAN+SOC single point with band energies, 9 runs (24 atoms, 3×3×3 k-mesh): from 21 s (bands at 4 k-points) to 83 s (bands at 53 k-points) on 16 vCPUs, summing to 8.8 min.", "Gaussian-process model of a hybrid's correction to the bands, 3 runs: 2 to 3 s each on 4 vCPUs (AMD EPYC), summing to 8 s.", "HSE06+SOC single point with band energies, 5 runs (24 atoms, 2×2×2 k-mesh, bands at 6 k-points, light settings): 2.5 to 3.0 min each on 32 vCPUs (AMD EPYC), summing to 14 min.", "BoltzTraP2, band interpolation and Boltzmann transport (24 atoms, 19 bands, 318 irreducible k-points): 6 s on 4 vCPUs (AMD EPYC).", "BoltzTraP2, band interpolation and search for valleys (24 atoms, 19 bands, 318 irreducible k-points): 3 s on 4 vCPUs (AMD EPYC).", "Together these used 9.6 vCPU-hours."]}}